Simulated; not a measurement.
{"material": "amorphous Al₄₅Si₂₈Sr₂₇ oxide", "nominal_atomic_percent": {"Al": 17.96, "O": 60.08, "Si": 11.18, "Sr": 10.78}, "how_its_cells_were_made": "The learned potential PET-MAD-S 1.6 cooled 6 melts of about 100 atoms (starting temperature 3900 to 4200 K) at 86 to 93 K/ps, with its pressure corrected to DFT's, to 45% of their starting temperature, and then to 300 K in a few ps. VASP, in r²SCAN+rVV10 without spin, then relaxed each glass's atoms and volume at 0 K. Springs kept the hot anions from pairing. So fast a quench leaves more disorder than a real glass has, and the composition may really crystallise or unmix.", "cell": "Number 6 of 6. One cell's values scatter about the glass's.", "atoms_in_the_cell": {"Al": 18, "O": 60, "Si": 11, "Sr": 11}, "structure": {"method": "A learned potential's quench, last relaxed in r²SCAN+rVV10 by our DFT code.", "cubic_cell_side_angstrom": 11.184, "positions_angstrom": {"Al": [[5.35, 8.0, 6.72], [8.51, 4.98, 9.57], [9.52, 8.76, 10.3], [2.55, 4.71, 3.51], [7.94, 9.65, 2.03], [6.92, 4.16, 2.96], [9.0, 6.89, 3.37], [10.0, 2.29, 6.9], [7.73, 8.67, 5.08], [1.58, 4.46, 1.25], [10.6, 7.84, 6.45], [3.18, 10.99, 1.62], [6.26, 2.55, 10.42], [9.88, 10.8, 8.08], [3.76, 5.34, 6.35], [1.26, 10.82, 3.89], [4.66, 5.77, 1.22], [3.12, 2.1, 10.69]], "O": [[8.83, 9.44, 0.58], [1.05, 8.41, 6.92], [6.23, 9.83, 1.76], [4.6, 3.02, 10.48], [5.08, 8.83, 10.92], [3.67, 8.51, 6.44], [4.02, 0.78, 2.82], [5.92, 8.83, 5.05], [9.04, 5.62, 11.09], [2.12, 1.77, 9.3], [1.93, 2.98, 0.47], [7.92, 8.48, 9.56], [5.2, 7.29, 1.97], [11.18, 6.11, 6.6], [2.9, 5.68, 4.87], [3.02, 5.4, 1.89], [9.78, 1.34, 5.41], [10.21, 10.02, 6.47], [10.42, 10.11, 9.61], [8.11, 11.12, 8.02], [9.7, 1.84, 0.75], [2.37, 10.74, 7.14], [1.89, 1.21, 4.47], [8.02, 8.36, 3.2], [6.28, 1.44, 9.0], [9.31, 7.54, 5.12], [8.3, 0.21, 2.33], [0.36, 3.38, 7.11], [10.72, 1.12, 8.03], [2.98, 5.35, 7.87], [6.31, 3.46, 4.54], [7.01, 1.47, 0.4], [10.05, 4.76, 8.64], [5.23, 7.79, 8.55], [9.69, 7.8, 7.97], [8.21, 10.37, 4.94], [4.41, 6.34, 10.71], [3.4, 0.4, 0.03], [7.3, 8.1, 6.86], [4.4, 1.51, 5.2], [2.06, 9.53, 4.74], [7.99, 2.83, 2.5], [0.96, 4.29, 2.9], [7.21, 3.9, 9.93], [7.67, 6.06, 8.41], [9.53, 4.07, 6.0], [5.24, 6.29, 6.22], [2.8, 8.28, 9.69], [8.08, 5.38, 3.61], [6.52, 1.58, 6.39], [5.79, 4.61, 1.78], [0.46, 5.3, 0.22], [10.72, 7.62, 10.82], [4.69, 3.68, 6.62], [3.71, 9.36, 1.98], [10.16, 6.64, 2.11], [8.47, 2.55, 7.79], [10.7, 10.63, 3.9], [1.55, 10.89, 2.17], [3.43, 3.26, 3.68]], "Si": [[8.1, 7.62, 8.21], [5.07, 8.77, 1.37], [5.49, 2.65, 5.68], [9.73, 10.91, 5.17], [10.6, 4.71, 7.06], [8.25, 1.63, 1.44], [10.37, 6.29, 0.53], [7.37, 1.39, 7.81], [2.28, 9.34, 6.37], [3.33, 1.71, 3.93], [4.3, 7.79, 9.89]], "Sr": [[10.1, 3.39, 3.69], [5.15, 4.94, 8.92], [0.01, 2.8, 9.95], [3.79, 7.82, 4.04], [10.65, 10.91, 1.19], [1.86, 10.51, 9.42], [7.43, 5.28, 5.98], [6.08, 11.15, 4.08], [2.35, 1.98, 7.03], [1.25, 6.65, 8.86], [6.71, 10.5, 10.21]]}}, "density": {"method": "The volume that VASP's r²SCAN+rVV10 gave after the learned potential's quench.", "known_error": "It was 4% from the measured density (root mean square) in 45 oxide glasses and dense films.", "g_per_cm3": 3.23}, "thermal_conductivity": {"method": "Calculated by the harmonic theory of Allen and Feldman, in r²SCAN+rVV10 without spin, by our plane-wave PAW DFT code. That relaxed the cell's atoms again at its volume, to 0.003 eV/Å, and found its force constants by perturbation theory, at 500 eV and Γ. They were interpolated to 4×4×4 wavevectors, with the long-ranged forces of the Born charges. A mode's diffusivity sums its couplings to the others by the heat flux, and we gave that sum's delta function a Gaussian's standard deviation of 1.3 meV, which is four spacings of the lower half of the modes. The modes have Bose–Einstein statistics, and the structure is frozen at every temperature. Anharmonicity, the long free paths of sound waves, any electrons' heat and a film's interfaces are left out.", "known_error": "It usually reads low, and it failed its check on films. For about 55 bulk oxide glasses at room temperature, it gave a median 0.8 of the measured value, and 0.65 to 1.1 for eight in ten. About a quarter of those were measured as diffusivities, which we multiplied by our own heat capacities. For 19 oxide and nitride films the median was 0.8 too, but that range was 0.5 to 1.6, and it predicted the changes between one laboratory's films no better than assuming none. In–Zn and In–Ga–Zn oxides read 0.45 to 0.75, and no oxide of Hf or Zr could be checked. Other temperatures are nearly unchecked, and the cold values can be much lower still, as Si₃N₄'s was at 100 K.", "at_300_k_w_per_m_k": 0.827, "along_x_y_and_z_at_300_k_w_per_m_k": [0.757, 0.887, 0.838], "by_temperature_w_per_m_k": {"100 K": 0.418, "150 K": 0.579, "200 K": 0.691, "250 K": 0.77, "300 K": 0.827, "400 K": 0.903, "500 K": 0.948, "600 K": 0.976}}, "dielectric_response": {"method": "Perturbation theory in r²SCAN+rVV10 by our DFT code, on a shifted 2×2×2 mesh, with the ions' part from the harmonic modes at Γ. One soft mode can dominate that part in a cell.", "known_error": "These weren't themselves checked against measurements. In 356 oxide cells both constants were a median 2% above those of a method in VASP, whose static constant erred by about 25% against measured oxides. That one was 1.6 to 1.8 times too high for five of nine films with much La or Zr, and only 0.4 to 0.6 of the four highest measured constants, those of Nb₂O₅, SrTa₂O₆, LaLuO₃ and a bismuth borate.", "electronic_dielectric_constant": 2.61, "static_dielectric_constant": 8.07, "mean_born_charges_e": {"Al": 2.62, "O": -1.78, "Si": 3.03, "Sr": 2.41}}, "run_times": ["r²SCAN+rVV10 relaxation, perturbation theory with a field and Allen–Feldman sums in our DFT code (100 atoms): 453 s on 16 vCPUs (AMD EPYC)."]}